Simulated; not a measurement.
{"formula": "BaCl2·2H2O", "space_group": "P2_1/c", "property": "lattice thermal conductivity", "of": {"temperature_K": 300}, "method": {"name": "the phonons' Boltzmann equation with three-phonon, four-phonon and isotope scattering, and wave-like tunnelling between branches, on forces from r²SCAN", "program": "The DFT code, phono3py 4.13 and FourPhonon 1.3, with our own scripts for the force constants", "known_error": "In our tests near 300 K, some in PBEsol, crystals that were too anharmonic for this method or had imaginary modes came out at 0.3 to 4 times the measured value."}, "notes": ["An element's sites are numbered in the order in which the structure lists them.", "Wavevectors q are in the reciprocal axes of the conventional cell.", "The remaining notes are on the crystal's structure and ground state.", "The gap in r²SCAN is typically 20 to 30% too narrow, by our tests."], "caution": "Some of these results are doubtful; see the notes after them.", "structure": {"cell": {"a": 6.718, "b": 10.926, "c": 9.68, "beta": 132.79}, "sites": [["Ba", "4e", 0.104, 0.2144, 0.1472], ["O", "4e", 0.3059, 0.1486, 0.5103], ["O", "4e", 0.4409, 0.6411, 0.5616], ["H", "4e", 0.2394, 0.0656, 0.4923], ["H", "4e", 0.4366, 0.6252, 0.4599], ["H", "4e", 0.4823, 0.562, 0.6237], ["H", "4e", 0.5034, 0.1378, 0.6024], ["Cl", "4e", 0.0743, 0.5812, 0.7099], ["Cl", "4e", 0.3392, 0.6036, 0.2001]], "relaxed_in": "r²SCAN", "starting_structure": "a measured one from the Crystallography Open Database"}, "values": {"conductivity_W_per_m_K": null}, "ground_state": {"method": "r²SCAN", "program": "dft", "energy_above_hull_meV_per_atom": 0, "magnetic_order": "none"}, "notes_on_the_results": {"notes": ["The conductivity isn't settled, since the calculation gives its phonons a mean width of 17.6% of their frequencies, counting none as over 100%, which is too wide for the method, whose limit is 8%. That width may be the method's error, since the crystal has stiff bonds, with phonons up to 3649 cm⁻¹, and where such bonds swing, as in a molecular ion, this method can overstate four-phonon scattering. Without four-phonon scattering, whose calculated rates are unsure once they are so high, the mean width would be 3.4%. The fitted force constants give no imaginary phonon.", "The solution itself came to 1.29 W/(m K), as a mean over directions. That and the figures below may be far off, and count as no values. In our tests, crystals that were too anharmonic mostly came out at 0.4 to 0.9 times their measured conductivities, but CuI at 4 times. The force constants were fitted to the forces in 70 randomly displaced supercells, with Born charges found by perturbation theory with r²SCAN.", "By direction, the solution came to 1.15 W/(m K) along a, 1.35 along b and 1.16 along c, and its principal values are 1.10, 1.35 and 1.43. The lowest lies 23° from a.", "The heat capacity is 1.85 MJ/(m³ K). In displacements as large as classical thermal motion's, the cubic forces are 21% of the harmonic ones. The strongest bonds set that figure, which says little of a loosely held atom. Over all the modes, most of which carry little heat, the phonons' widths are on average 17.6% of their frequencies, and would be 3.4% without four-phonon scattering. Four-phonon collisions make 34% of the scattering of those that carry the heat.", "Half of the heat is carried by phonons below 34 cm⁻¹, and nine tenths below 78, in a spectrum that reaches 3649 and whose widest gap runs from 1668 to 3420. Half is carried by free paths of over 13 nm, in modes that hold 0.47% of the heat capacity. Half is carried by phonons that are faster than 1.9 km/s, and half by those that live longer than 4.9 ps. These medians follow whichever modes still carry the heat, so more scattering can raise them.", "By frequency, in steps of 20 cm⁻¹ from zero, the shares of the heat are 19, 39, 21, 11, 2, 2 and 1%, with 4% above 140. By branch, counted from the lowest at each wavevector, the first 6 carry 24, 25, 12, 12, 3 and 4%, and the other 102 together 21%.", "These are the 8 modes with the largest shares of the heat on this mesh of 175 wavevectors, each with its number of equivalent wavevectors, its frequency, speed and lifetime, and their joint share: branch 2 at q = (1/7, 0, −1/5), ×2, 18 cm⁻¹, 3.0 km/s, 13 ps, 3.9%; branch 4 at q = (1/7, 1/5, 0), ×4, 45 cm⁻¹, 3.5 km/s, 5.1 ps, 3.9%; branch 2 at q = (0, 1/5, 1/5), ×4, 25 cm⁻¹, 2.4 km/s, 9.4 ps, 3.4%; branch 1 at q = (1/7, 0, 0), ×2, 17 cm⁻¹, 2.2 km/s, 18 ps, 3.3%; branch 3 at q = (1/7, 0, −1/5), ×2, 27 cm⁻¹, 3.7 km/s, 7.0 ps, 3.2%; branch 3 at q = (0, 1/5, 0), ×2, 23 cm⁻¹, 3.5 km/s, 9.8 ps, 3.0%; branch 3 at q = (1/7, 1/5, −1/5), ×4, 36 cm⁻¹, 3.3 km/s, 5.0 ps, 3.0%; branch 2 at q = (0, 0, 1/5), ×2, 22 cm⁻¹, 2.7 km/s, 10 ps, 2.9%. The modes nearest Γ also stand for the longer waves that the mesh misses, so their shares, and those of the lowest frequencies, depend on the mesh. The four-phonon rates are sampled at random, so the lifetime and share of a mode that is scattered mostly that way can be far off.", "It would be 30% higher without four-phonon scattering, the same with one isotope of each element, and the same by relaxation times. Tunnelling between modes gives 62% of it, or 0.80 W/(m K), which is left out of the shares of the heat above. Our own correction for the longest sound waves, which phono3py's mesh samples poorly, gives 8% of the conductivity. In grains of 100 nm, whose walls scatter every phonon, it is 1.22 W/(m K), or 95% as much. That includes 0.80 W/(m K) of tunnelling, which was calculated again with the walls' scattering added to the modes' widths. Of the heat in those grains, tunnelling aside, half is carried below 37 cm⁻¹ and nine tenths below 83, and the lowest three branches carry 57%. With tunnelling, the conductivity within such a grain is 1.08 W/(m K) along a, 1.29 along b and 1.10 along c. Tunnelling isn't calculated again for the mean values without four-phonon scattering and with one isotope of each element, but is held at 0.80 W/(m K).", "By the fitted force constants, the lowest optical mode at Γ is 37 cm⁻¹, with 83% of its kinetic energy on Ba and 12% on O; and the lowest mode of the waves that double the cell, at q = (0, 1/2, 0), is 27 cm⁻¹, with 61% of its kinetic energy on Ba, 25% on Cl (13% on Cl2 and 12% on Cl1) and 12% on O. Under 40 cm⁻¹ the fit can be off by tens of cm⁻¹, and can hide a weak instability. A mode can be low because its atoms are heavy, so these shares needn't show which atom is held most loosely.", "At 300 K its phonons are strongly damped. Heat then also shifts their frequencies, which is left out, and can change the value by a third or more. The widths and the four-phonon share may be too high, and the conductivity too low, since the crystal has stiff bonds, with phonons up to 3649 cm⁻¹, and where such bonds swing, as in a molecular ion, this method can overstate four-phonon scattering. Hydrogen's zero-point motion is large, and its effect on the force constants is left out. In our test, r²SCAN gave LiH 1.5 times its measured conductivity, and NaH 3 times a pressed pellet's.", "A separate calculation of its harmonic spectrum, by frozen waves, found no imaginary mode at its own wavevectors."]}, "run_times": {"this_property": ["Drawing of randomly displaced supercells: 4 s on 4 vCPUs (AMD EPYC).", "r²SCAN single point, 74 runs: from 4 s (108 atoms, 2 k-points) to 34 s (180 atoms, 6 k-points) on 16 vCPUs, summing to 16 min.", "r²SCAN DFPT permittivity and Born charges with their ground state (36 atoms, 24 k-points, further k-points of its own for the field's response): 26 s on 16 vCPUs (AMD EPYC).", "phono3py and FourPhonon, phonon Boltzmann transport with three-phonon scattering and randomly sampled four-phonon processes, after a fit of force constants to given forces (36 atoms, 175 three-phonon q-points): 15 min on 16 vCPUs (AMD EPYC).", "Together these used 8.3 vCPU-hours."]}}